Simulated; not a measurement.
{"fragment": "chd", "formula": "C6H8", "abbreviations": {"chd": "1,3-cyclohexadiene, C6H8"}, "face": "Pt(111)", "about": "Part of a network of reactions for the thermal atomic layer deposition of Pt on itself. The slab was cut from the crystal at rev-vdW-DF2's lattice (a = 3.954 Å), and is 6.8 Å thick, with its lowest 50% of atoms held. In rev-vdW-DF2's tests of this slab with Cl, CO and an adatom, a finer k-mesh than the energies' moved an energy of adsorption by up to 0.02 eV (1.5%), a wider cell (where the site was the same) by 0.03 eV (1.7%), and more held layers by 0.04 eV (2.7%), where the percentages are of those energies' mean size.", "method": "Plane-wave PAW DFT. rev-vdW-DF2 made the structures and vibrations, from starts that learned potentials proposed, and r²SCAN+rVV10, optB88-vdW and RPBE are single points on those structures. optB88-vdW is close kin to rev-vdW-DF2, so their agreement shows little, and RPBE has no dispersion, so it binds large fragments too weakly. A star marks what is adsorbed. Each fragment is alone in its cell on a clean face, where a film that grows is crowded and rough. Energies are electronic, with no zero-point energy unless they say so. The slab is Pt76, with its lowest 38 atoms held, in a cell of 1.29 nm² by 25 Å, with a dipole correction. Its k-mesh is 2×2 shifted for structures and 3×3 shifted for energies, which are extrapolated from a Gaussian smearing of 0.2 eV. Each energy had a search for lower electronic states. rev-vdW-DF2's also tested for a magnet, and the other methods have spin only where it found one. Free molecules and solids were relaxed in rev-vdW-DF2 too, in cells and meshes of their own, and each method has one cutoff for them and the slab. Atoms count as bonded within 1.22 times the sum of their covalent radii plus 0.1 Å, and hollows of different stacking aren't told apart. Wavenumbers are with the slab held still, so by the reduced mass the stretch of a bond to one of its atoms is too low, by up to about half where that atom is much the lighter.", "search": "The learned potential PET-MAD relaxed 112 starts, which were made by docking it at random sites. It then tried 96 changes to the lowest. Another learned potential relaxed 144 more starts. DFT relaxed 2 of the proposed structures.", "known_errors": ["Against 9 binding energies of H, O and small molecules on Ru, Rh and Ir, derived from measurements, the mean absolute error was 0.33 eV (29% of the mean size) in rev-vdW-DF2, 0.49 (43%) in r²SCAN+rVV10, 0.33 (29%) in optB88-vdW and 0.29 (25%) in RPBE. In rev-vdW-DF2, all of them were too strong. RPBE's error is mostly that of NH₃ and two alkanes, which it binds too weakly or not at all. In rev-vdW-DF2, 7 differences between them of over 0.2 eV (0.61 on average) were 25% off, and 100% had the right sign. So rev-vdW-DF2 missed our pass mark (0.2 eV and 25%, with differences under 50% off and 85% right in sign). Trends between faces are barely tested. No measured case had a halogen, a precursor or a large ligand, or was on Mo or a compound.", "A random 75 early fragments were searched again, about three times as hard and from another seed. In rev-vdW-DF2 that found a state over 0.1 eV lower (3% of a mean formation energy) in 6 of them, by at most 0.8 eV. The larger ones among them had had about 50 to 65 starts on PET-MAD, where later ones have 112."], "first_starts_that_became_something_else_on_PET-MAD": {"cyclo[CCHCH2CH2CHCH]* + H*": 5, "CHCHCH2CH2CHCH*": 1, "cyclo[CH(CH)CH2CH2CHCH]*": 1, "[CH]1[CH2][CH2][CH]2[CH][CH]12*": 1}, "adsorption_energy_eV": {"reaction": "chd(g) → chd*", "rev-vdW-DF2": -2.43, "r²SCAN+rVV10": -2.92, "optB88-vdW": -2.32, "RPBE": -0.74, "range": "2.18 eV, 104% of their mean size (0.60 eV without RPBE)", "signs": "agree"}, "formation_energy_eV": {"reaction": "6 CH4(g) → chd* + 8 H2(g)", "rev-vdW-DF2": 4.12, "r²SCAN+rVV10": 4.48, "optB88-vdW": 4.19, "RPBE": 6.52, "range": "2.40 eV, 50% of their mean size (0.36 eV without RPBE)", "signs": "agree"}, "desorption": {"about": "Whole, by detailed balance with an ideal gas, assuming that every collision sticks with no barrier, on 15 sites a nm². It may react sooner. The adsorbate's atoms vibrate harmonically on a rigid slab, with imaginary modes and those under 50 cm⁻¹ raised to that, which understates the entropy of what is loosely bound.", "°C": [200, 300, 400], "rev-vdW-DF2_zero_point_change_on_adsorbing_eV": 0.02, "free_energy_of_adsorption_at_10_Pa_eV": {"rev-vdW-DF2": [-1.0, -0.71, -0.41], "r²SCAN+rVV10": [-1.49, -1.19, -0.9], "optB88-vdW": [-0.89, -0.59, -0.3], "RPBE": [0.69, 0.99, 1.28]}, "log10_rate_constant_per_s": {"rev-vdW-DF2": [-6.7, -2.3, 0.8], "r²SCAN+rVV10": [-11.9, -6.6, -2.9], "optB88-vdW": [-5.5, -1.3, 1.6], "RPBE": [11.3, 12.6, 13.4], "range": [23.2, 19.2, 16.3], "range_without_RPBE": [6.4, 5.3, 4.5]}}, "in_rev-vdW-DF2": {"bonded": "C to 1 Pt (×4)", "bonds_to_the_slab_Å": {"C1–Pt(s)": [2.13], "C3–Pt(s)": [2.26], "C5–Pt(s)": [2.18], "C13–Pt(s)": [2.11]}, "own_bonds_Å": {"C1–C3": 1.47, "C3–C5": 1.43, "C5–C7": 1.51, "C7–C10": 1.53, "C1–C13": 1.5, "C10–C13": 1.52}, "bader_charge_e": 0.19, "bader_charges_e": {"C1": -0.04, "C3": -0.06, "C5": -0.04, "C7": 0.04, "C10": 0.05, "C13": -0.03}, "work_function_eV": {"clean": 5.95, "with_it": 4.87}, "d_band_centre_of_the_bonded_atoms_when_clean_eV": -2.18, "largest_move_of_a_slab_atom_Å": 0.22, "wavenumbers_cm-1": "106 119 150 229 231 328 394 438 518 539 596 725 804 828 834 878 889 912 952 972 1032 1052 1074 1134 1144 1195 1239 1283 1312 1319 1359 1373 1409 1416 2671 2872 2936 2961 2972 2983 3011 3042", "structure_Å": "C1 0.00 0.00 2.09; H2 0.49 0.81 2.65; C3 -1.47 -0.03 2.18; H4 -1.98 0.93 2.34; C5 -2.20 -1.24 2.35; H6 -3.26 -1.13 2.60; C7 -1.54 -2.49 2.88; H8 -2.04 -2.77 3.82; H9 -1.73 -3.34 2.18; C10 -0.03 -2.33 3.10; H11 0.13 -1.92 4.12; H12 0.47 -3.31 3.07; C13 0.65 -1.35 2.15; H14 1.72 -1.26 2.39; Pt(s) 0.26 0.74 0.10; Pt(s) -2.08 -0.92 0.20; Pt(s) 0.60 -2.02 0.15"}, "run_times": ["a search for a fragment's poses with the learned potential PET-MAD (90 atoms): 508 s on 16 vCPUs (Intel Xeon).", "relaxations with a learned potential, and not DFT (90 atoms): 17 s on one shared H100.", "rev-vdW-DF2 relaxation of a slab, 3 runs (76 to 90 atoms): 85 to 190 s each on 16 vCPUs (AMD EPYC, Intel Xeon).", "rev-vdW-DF2 single point on a slab, with a search for lower electronic states, 3 runs (76 to 90 atoms): 26 to 954 s each on 16 vCPUs (AMD EPYC, Intel Xeon).", "r²SCAN+rVV10 single point on a slab, with a search for lower electronic states, 2 runs (76 to 90 atoms): 201 to 216 s each on 16 vCPUs (AMD EPYC).", "optB88-vdW single point on a slab, with a search for lower electronic states, 2 runs (76 to 90 atoms): 106 to 301 s each on 16 vCPUs (AMD EPYC, Intel Xeon).", "RPBE single point on a slab, with a search for lower electronic states, 2 runs (76 to 90 atoms): 88 to 150 s each on 16 vCPUs (Intel Xeon).", "rev-vdW-DF2 force constants of an adsorbate by finite differences in the DFT code, 3 runs (90 atoms): 544 to 2,208 s each on 16 vCPUs (AMD EPYC, Intel Xeon)."]}